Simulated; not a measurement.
{"formula": "Sc4TiAl5", "space_group": "P4/mmm", "property": "electric field gradients and quadrupole couplings", "method": {"name": "r²SCAN", "program": "dft", "known_error": "In our tests on 74 crystals, none a known magnet or with a U, 83 quadrupole couplings lay typically 10% from the measured ones, but small ones can be far off, and in four salts with nearly degenerate d orbitals Fe's Mössbauer splittings were mostly 1.6 to 3 times too large."}, "notes": ["The gradients are for atoms at rest. Vzz is the tensor's principal value of largest size. A coupling is the size of eQVzz/h, for the isotope's tabulated quadrupole moment Q (Stone, IAEA, INDC(NDS)-0833, 2021). A site's number counts its element's sites in the structure's order.", "The gradients are those of the magnetic state, whose order, uneven filling of the orbitals or slight distortion can give a site a gradient or an asymmetry that the structure's symmetry forbids. Where it makes a site's atoms differ, the largest is given. An NQR line leaves out the hyperfine field of that order, which would split it.", "The remaining notes are on the crystal's structure and ground state.", "r²SCAN can give a metal moments that are too large, or that the real one lacks, and can choose the wrong order."], "caution": "Some of these results are doubtful; see the notes after them.", "structure": {"cell": {"a": 3.368, "c": 16.353}, "sites": [["Sc", "2g", 0, 0, 0.1914], ["Sc", "2g", 0, 0, 0.3969], ["Ti", "1a", 0, 0, 0], ["Al", "1d", 0.5, 0.5, 0.5], ["Al", "2h", 0.5, 0.5, 0.0859], ["Al", "2h", 0.5, 0.5, 0.294]], "relaxed_in": "r²SCAN", "starting_structure": "a calculated one from the Alexandria database"}, "values": {"sites": {"Sc1": {"Vzz_1e21_V_per_m2": -0.91, "asymmetry": 0.0, "isotope": "45Sc", "quadrupole_coupling_size_MHz": 4.82, "highest_NQR_line_MHz": 1.03}, "Sc2": {"Vzz_1e21_V_per_m2": 0.0}, "Ti": {"Vzz_1e21_V_per_m2": 1.06, "asymmetry": 0.0, "isotope": "49Ti", "quadrupole_coupling_size_MHz": 6.34, "highest_NQR_line_MHz": 1.36}, "Al1": {"Vzz_1e21_V_per_m2": 0.01}, "Al2": {"Vzz_1e21_V_per_m2": 0.11, "asymmetry": 0.0, "Vzz_axis": "along c (towards a neighbouring Al)", "isotope": "27Al", "quadrupole_coupling_size_MHz": 0.403, "highest_NQR_line_MHz": 0.121}, "Al3": {"Vzz_1e21_V_per_m2": -0.05, "asymmetry": 0.0, "Vzz_axis": "along c", "isotope": "27Al", "quadrupole_coupling_size_MHz": 0.18, "highest_NQR_line_MHz": 0.054}}}, "ground_state": {"method": "r²SCAN", "program": "dft", "energy_above_hull_meV_per_atom": 30, "magnetic_order": "antiferromagnetic", "kind_of_order_is_decided_in_this_method": false}, "notes_on_the_results": {"notes": ["At Al1, a coarser mesh of k-points changes the gradient by 82%.", "At Al2, a coarser mesh of k-points changes the gradient by 8%.", "By Löwdin's projections, Al1's p orbital along the axis of Vzz holds 0.83 electrons, and the two across it 0.83 each on average; Al2's p orbital along the axis of Vzz holds 0.81 electrons, and the two across it 0.84 each on average; Al3's p orbital along the axis of Vzz holds 0.84 electrons, and the two across it 0.83 each on average. These counts move charge from anions to cations, so they compare only between sites with like neighbours, and to about 0.03 electron. In our tests an imbalance of under 0.2 electron followed the gradient poorly.", "At Sc2, Vzz is under 0.005 in size, and is counted as zero.", "At Sc1 and Ti, a coarser mesh of k-points may change the gradient by up to a quarter, or by 0.04 × 10²¹ V/m² where it is small.", "At Al1 the asymmetry comes out as 0.00, with Vzz along c, and 27Al's coupling and highest NQR line as 0.032 and 0.01 MHz. Only Vzz is given as a value, and it shows only that the gradient is near zero, since in a metal so small a one may be mostly the k-mesh's noise.", "The remaining notes are on the crystal's structure and ground state.", "The magnetic order is undecided, since the lowest states are too close to rank with confidence."]}, "run_times": {"this_property": ["r²SCAN single point with electric field gradients, 2 runs (20 atoms, spin-polarised): 37 s (242 k-points) and 52 s (512 k-points) on 16 vCPUs (AMD EPYC).", "r²SCAN single point (20 atoms, 484 k-points, spin-polarised): 67 s on 16 vCPUs (AMD EPYC).", "Together these used 42 vCPU-minutes."]}}